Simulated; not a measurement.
{"formula": "C8H18Cl2Cu2S2", "space_group": "P2_1/c", "property": "band gap under pressure", "method": {"name": "r²SCAN+rVV10, from cells of slightly less and more volume with the shape and atoms relaxed, at 0 K", "program": "dft", "known_error": "In our tests of r²SCAN on nine mostly stiff crystals without moments, the gap's dE/d ln V was on average 1.0 eV from the measured one and its dE/dP 7 meV per GPa, though a soft crystal's error per GPa can be many times that."}, "notes": ["The remaining notes are on the crystal's structure and ground state.", "r²SCAN binds monovalent Cu in halides too weakly against divalent Cu and the metal, by 0.3 to 0.5 eV for each Cu atom in our tests against measurement. So it makes the real CuCl, CuBr and CuI unstable, and halides with less Cu too stable.", "r²SCAN+rVV10 puts Cu's and Ag's filled d levels too high, so such a compound's gap is typically 0.6 to 1.1 eV too narrow, and can close."], "values": {"gap_slope_with_pressure_meV_per_GPa": 45.0, "gap_slope_with_log_volume_eV": -1.23, "least_direct_gap_slope_with_log_volume_eV": -1.4, "hydrostatic_bulk_modulus_GPa": 27.4}, "structure": {"cell": {"a": 8.848, "b": 6.625, "c": 11.463, "beta": 117.24}, "sites": [["Cu", "4e", 0.0118, 0.0306, 0.1492], ["C", "4e", 0.2356, 0.6263, 0.2216], ["C", "4e", 0.2901, 0.6424, 0.9447], ["C", "4e", 0.3483, 0.0376, 0.8104], ["C", "4e", 0.4407, 0.5502, 0.9348], ["H", "4e", 0.1352, 0.5641, 0.1309], ["H", "4e", 0.2285, 0.5298, 0.9784], ["H", "4e", 0.2755, 0.1411, 0.8394], ["H", "4e", 0.3057, 0.7375, 0.1952], ["H", "4e", 0.3279, 0.7297, 0.5122], ["H", "4e", 0.4026, 0.1235, 0.7574], ["H", "4e", 0.3968, 0.0603, 0.3551], ["H", "4e", 0.4528, 0.5247, 0.3983], ["H", "4e", 0.5118, 0.6657, 0.9124], ["S", "4e", 0.1186, 0.7316, 0.7903], ["Cl", "4e", 0.1833, 0.1303, 0.0533]], "relaxed_in": "r²SCAN+rVV10", "starting_structure": "a measured one from the Crystallography Open Database"}, "ground_state": {"method": "r²SCAN+rVV10", "program": "dft", "energy_above_hull_meV_per_atom": 32, "band_gap_eV": 3.43, "magnetic_order": "none"}, "notes_on_the_results": {"notes": ["With 2% less and more volume (steps of 0.02 in ln V), and the shape and atoms relaxed, the pressure changes by +0.58 and −0.51 GPa, which is a bulk modulus of 27.4 GPa. Each 1% of volume changes a by 0.54%, b by 0.35% and c by 0.26%, and the angles too.", "The r²SCAN+rVV10 gap changes by +25 meV when squeezed and by −25 meV when stretched, so dE/d ln V is −1.23 eV and dE/dP is 45.0 meV per GPa.", "The least direct gap changes by +28 meV when squeezed and by −28 meV when stretched, so its dE/d ln V is −1.40 eV and its dE/dP is 51.2 meV per GPa."]}, "run_times": {"this_property": ["r²SCAN+rVV10 relaxation in a fixed cell, 9 runs (64 atoms, 72 k-points): from 49 s (5 steps) to 1.7 min (7 steps) on 16 vCPUs, summing to 11 min.", "r²SCAN+rVV10 single point with band energies, 3 runs (64 atoms, 18 k-points): from 30 s (bands at 44 k-points) to 33 s (bands at 41 k-points) on 16 vCPUs (Intel Xeon), summing to 96 s.", "Together these used 3.3 vCPU-hours."]}}